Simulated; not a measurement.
{"formula": "Li6Si2O7", "space_group": "P-42_1m", "property": "band gap", "method": {"name": "HSE06, without phonons or spin–orbit coupling, but for the values that name the coupling", "program": "dft"}, "values": {"band_gap_eV": 6.71, "gap_type": "indirect", "valence_top_at": "A", "conduction_bottom_at": "Γ", "least_direct_gap_eV": 6.91, "least_direct_gap_at": "Γ", "band_gap_with_spin_orbit_eV": 6.71}, "structure": {"cell": {"a": 7.693, "c": 4.83}, "sites": [["Li", "4e", 0.1109, 0.6109, 0.1854], ["Li", "8f", 0.0827, 0.136, 0.2036], ["Si", "4e", 0.3558, 0.8558, 0.3212], ["O", "2c", 0, 0.5, 0.8157], ["O", "4e", 0.3692, 0.8692, 0.656], ["O", "8f", 0.0985, 0.1635, 0.7897]], "relaxed_in": "r²SCAN", "starting_structure": "a measured one from the Crystallography Open Database"}, "ground_state": {"method": "r²SCAN", "program": "dft", "energy_above_hull_meV_per_atom": 16, "band_gap_eV": 5.59, "magnetic_order": "none"}, "notes_on_the_results": {"notes": ["Spin–orbit coupling doesn't change the gap in r²SCAN on this structure, and so is taken not to change HSE06's."], "on_the_method": {"known_error": "In our tests on 19 crystals other than halides to which it gave over 6 eV, HSE06 missed the measured gap, mostly an edge of absorption, by 0.65 eV on average, and was usually too narrow."}}, "run_times": {"this_property": ["HSE06 single point with band energies (30 atoms, 16 k-points, bands at 1 k-point): 25 s on 16 vCPUs (AMD EPYC).", "r²SCAN+SOC single point with band energies (30 atoms, 45 k-points, with a search for the band edges over many further k-points): 49 s on 16 vCPUs (AMD EPYC).", "Together these used 20 vCPU-minutes.", "Of these, the runs added for a study of the band edges with spin–orbit coupling (methods run: r²SCAN+SOC) used 13 vCPU-minutes.", "A calculation may also rest on runs that weren't added for it."]}}